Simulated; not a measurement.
{"formula": "CaMgTi2O6", "space_group": "C2/c", "property": "relaxed structure and formation energy", "method": {"name": "r²SCAN", "program": "dft", "known_error": "On oxides and halides in our tests, it missed measured formation enthalpies by 0.07 eV per atom and volumes by 1% on average. Its competing phases and elements may have used any of our builds. Put on one zero, their energies agreed within 0.13 meV per atom in nine of ten, but about one magnetic run in fifty ended in another state."}, "notes": ["DFT took every step of the relaxation. No distortion of lower symmetry was looked for, except any that an order of spins or orbitals brings, so the crystal may be unstable against one.", "The hull is built from a list of measured and predicted phases of these elements, in the same method. Most of those were relaxed by a learned potential and then loosely by DFT, which in a few left the potential's cell as it was.", "In our tests the cohesive energies of 22 transition metals missed by 0.4 eV per atom on average, and a compound carries its elements' errors in proportion.", "A label such as O1 counts that element's sites, in the structure's order.", "The formation energy is relative to fcc Ca, hcp Mg, ω-Ti (lower in r²SCAN than its usual form) and O₂ molecules.", "Our list of phases has no other structure of this formula, so none was compared.", "In a wide-gap oxide of Ti, V, Nb, Ta, Mo or W, the gap in r²SCAN is typically 0 to 15% below the measured edge of absorption, by our tests."], "caution": "Some of these results are doubtful; see the notes after them.", "structure": {"cell": {"a": 10.336, "b": 8.922, "c": 5.662, "beta": 106.51}, "sites": [["Ca", "4e", 0, 0.1945, 0.25], ["Mg", "4e", 0, 0.5807, 0.25], ["Ti", "8f", 0.2135, 0.0995, 0.7732], ["O", "8f", 0.1047, 0.4009, 0.1301], ["O", "8f", 0.1356, 0.0235, 0.0054], ["O", "8f", 0.1399, 0.2727, 0.668]], "relaxed_in": "r²SCAN", "before_relaxation": {"source": "a calculated one from the Open Quantum Materials Database", "space_group": "C2/c", "cell": {"a": 10.271, "b": 8.804, "c": 5.571, "beta": 104.87}, "sites": [["Ca", "4e", 0, 0.1884, 0.25], ["Mg", "4e", 0, 0.5798, 0.25], ["Ti", "8f", 0.2155, 0.1012, 0.7714], ["O", "8f", 0.1016, 0.3987, 0.1241], ["O", "8f", 0.1326, 0.0321, 0.0122], ["O", "8f", 0.1421, 0.2786, 0.6569]]}}, "values": {"formation_energy_eV_per_atom": -3.273, "energy_above_hull_meV_per_atom": 71, "cohesive_energy_eV_per_atom": 6.29, "band_gap_eV": 4.53, "gap_is_direct": false, "least_direct_gap_eV": 4.54, "density_g_per_cm3": 3.4, "volume_Å3_per_atom": 12.51, "magnetic_order": "none", "dimensions_of_bonding": 3, "is_polar": false, "nearest_neighbours_Å": {"Ti–O": 1.75, "Mg–O": 2.1, "Ca–O": 2.33}, "neighbours": {"Ca": "8 O at 2.33 to 2.70 Å", "Mg": "6 O (2 at 2.10, 2 at 2.12 and 2 at 2.15 Å) [MgO₆ octahedron, angles 84 to 103°]", "Ti": "4 O at 1.75 to 1.86 Å [TiO₄ tetrahedron, angles 101 to 115°]", "O1": "1 Ti at 1.80 Å, 2 Mg at 2.12 and 2.15 Å and 1 Ca at 2.33 Å", "O2": "2 Ti at 1.85 and 1.86 Å (128° apart) and 2 Ca at 2.59 and 2.70 Å", "O3": "1 Ti at 1.75 Å, 1 Mg at 2.10 Å and 1 Ca at 2.50 Å"}, "shortest_distances_of_other_pairs_Å": {"Mg–Mg": 3.18, "Ca–Ti": 3.26, "Ti–Ti": 3.34, "Mg–Ti": 3.4, "Ca–Mg": 3.45}, "lowest_mixture_of_other_formulas": [{"formula": "CaTiO3", "space_group": "Pnma", "share_of_atoms": 0.5, "formation_energy_eV_per_atom": -3.447, "structure_is_from": "the Materials Project"}, {"formula": "MgTiO3", "space_group": "R-3", "share_of_atoms": 0.5, "formation_energy_eV_per_atom": -3.241, "structure_is_from": "the Materials Project"}], "energy_above_that_mixture_meV_per_atom": 71, "lower_form_from_a_second_start": {"space_group": "C2/c", "cell": {"a": 10.844, "b": 8.827, "c": 5.504, "beta": 111.3}, "sites": [["Ca", "4e", 0, 0.1853, 0.25], ["Mg", "4e", 0, 0.5732, 0.25], ["Ti", "8f", 0.2298, 0.1054, 0.8453], ["O", "8f", 0.1003, 0.3996, 0.1472], ["O", "8f", 0.1406, -0.0033, 0.031], ["O", "8f", 0.1576, 0.2869, 0.758]]}}, "notes_on_the_results": {"notes": ["Through its 8 O, Ca shares edges with 2 Ca, 3 Mg and 4 Ti, and corners with 4 Ti. Through its 6 O, Mg shares edges with 3 Ca and 2 Mg, and corners with 6 Ti. Through its 4 O, Ti shares edges with 2 Ca, and corners with 2 Ca, 3 Mg and 2 Ti (Ti–O–Ti 128°).", "Started from a learned potential's guess instead, DFT relaxes the crystal into another form, with space group C2/c and 12.27 Å³ per atom, which is 8 meV per atom lower, and which the energy above the hull doesn't count.", "Neighbours in that form: Ca has 8 O (4 at 2.35 to 2.36 and 4 at 2.81 to 2.84 Å). Mg has 6 O (4 at 2.07 and 2 at 2.10 Å) [MgO₆ octahedron, angles 78 to 108°]. Ti has 5 O (4 at 1.77 to 1.90 and 1 at 2.29 Å). O1 has 1 Ti at 1.83 Å, 2 Mg at 2.07 Å and 1 Ca at 2.35 Å. O2 has 2 Ti at 1.88 and 1.90 Å (123° apart) and 2 Ca at 2.36 and 2.81 Å. O3 has 2 Ti at 1.77 and 2.29 Å, 1 Mg at 2.10 Å and 1 Ca at 2.84 Å. The shortest Mg–Ti distance is 2.98 Å, Ti–Ti 3.01 Å, Mg–Mg 3.04 Å, Ca–Ti 3.39 Å and Ca–Mg 3.42 Å.", "The other values and the later notes are of the crystal, and not of that form.", "No moments survive from a start with parallel spins.", "The band gap is indirect, from Γ to a point near k = (0.76, 0.02, −0.16). The least direct gap lies at Γ. Here k is in the reciprocal axes of the conventional cell."]}, "run_times": {"relaxation_and_ground_state": ["The learned potential PET-MAD, first guess at the structure, which DFT may not use (20 atoms): 14 s on 4 vCPUs (Intel Xeon).", "r²SCAN single point, 2 runs (20 atoms, spin-polarised): 20 s (36 k-points) and 22 s (45 k-points) on 4 vCPUs (Intel Xeon).", "r²SCAN single point, 2 runs (20 atoms, 168 k-points): 9 to 10 s each on 16 vCPUs (Intel Xeon).", "r²SCAN relaxation, 3 runs (20 atoms, 6 steps): from 8 s (36 k-points) to 12 s (30 k-points) on 16 vCPUs (Intel Xeon), summing to 31 s.", "r²SCAN single point with band energies, 2 runs (20 atoms, 36 k-points): 8 s (bands at 40 k-points) and 20 s (bands at 88 k-points) on 16 vCPUs (Intel Xeon).", "r²SCAN single point with band energies (20 atoms, 36 k-points, bands at 27 k-points): 17 s on 4 vCPUs (Intel Xeon).", "Together these used 26 vCPU-minutes."]}}